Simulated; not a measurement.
{"formula": "AgNi2VS4", "space_group": "P-42m", "property": "phonon spectrum", "method": {"name": "harmonic phonons by finite displacements in r²SCAN", "program": "The DFT code for the forces and phonopy 4.13 for the interpolation, with our own scripts for the force constants and sums", "known_error": "In our tests on crystals that r²SCAN makes magnetic metals, the highest optical frequency at Γ, without any longitudinal shift, was typically 4% from the measured one and at worst 19% (12 crystals), but it gave a stable ferromagnet (hcp Co) a large imaginary mode in two programs."}, "notes": ["The force constants are from frozen waves at 6 distinct wavevectors, on a superlattice that is at least 10 Å across. The softest waves were calculated again with more k-points.", "The electrons are smeared by 0.15 eV, which weakens any anomaly that comes from the Fermi surface.", "The sums over the modes are given whether or not the crystal survives to each temperature, and leave out anharmonicity, thermal expansion, the electrons' part and the spins' part.", "The k-points can move a metal's low modes far: in our tests a denser mesh raised one by half in one metal, and made a large imaginary one real in another.", "The spectrum is that of this magnetic state, and weak moments that the real metal lacks could hide an instability.", "An instability that the Fermi surface causes between the calculated wavevectors could be missed, as could a weak one to a uniform strain.", "The Debye temperature is that of a Debye spectrum with the same mean frequency, and can lie far from the usual one, which rests on the sound waves.", "The dispersion's lines are in the reciprocal axes of the conventional cell, and run from Γ up to the wave that doubles the primitive cell. A point with * is interpolated, which is least sure for the lowest branches, and can make a real mode imaginary.", "The remaining notes are on the crystal's structure and ground state.", "Without a U, r²SCAN can turn an insulating sulfide or selenide with moments into a metal, as r²SCAN did GaV₄S₈ in our tests, though most such metals had no gap in HSE06 either.", "r²SCAN can give a metal moments that are too large, or that the real one lacks, and can choose the wrong order."], "caution": "Some of these results are doubtful; see the notes after them.", "structure": {"cell": {"a": 5.352, "c": 5.788}, "sites": [["Ag", "1a", 0, 0, 0], ["Ni", "2f", 0.5, 0, 0.5], ["V", "1c", 0, 0, 0.5], ["S", "4n", 0.2476, 0.2476, 0.2986]], "relaxed_in": "r²SCAN", "starting_structure": "a calculated one from the Open Quantum Materials Database"}, "values": {"has_imaginary_modes": false, "highest_frequency_cm-1": 442, "optical_frequencies_at_gamma_cm-1": [59, 59, 76, 140, 148, 148, 181, 181, 189, 255, 255, 274, 278, 304, 315, 324, 324, 383, 437, 442, 442], "frequencies_at_zone_boundary_cm-1": {"Z": [20, 20, 52, 52, 66, 90, 118, 148, 148, 183, 183, 194, 251, 251, 270, 276, 304, 315, 325, 325, 381, 440, 442, 442], "R": [26, 42, 48, 55, 101, 106, 108, 132, 152, 187, 192, 201, 245, 261, 272, 275, 307, 320, 323, 323, 363, 434, 438, 441], "A": [32, 32, 51, 73, 73, 100, 124, 132, 152, 181, 181, 216, 257, 257, 275, 284, 309, 322, 322, 324, 330, 432, 437, 437], "X": [33, 40, 49, 58, 59, 104, 127, 142, 151, 185, 191, 198, 247, 263, 274, 276, 305, 321, 322, 322, 368, 433, 440, 440], "M": [35, 35, 48, 73, 79, 79, 134, 146, 151, 176, 176, 214, 260, 260, 274, 284, 307, 321, 321, 324, 334, 431, 438, 438]}, "dispersion_cm-1": {"(ζ, 0, 0)": {"ζ = 0": [0, 0, 0, 59, 59, 76, 140, 148, 148, 181, 181, 189, 255, 255, 274, 278, 304, 315, 324, 324, 383, 437, 442, 442], "ζ = 1/8*": [10, 15, 33, 59, 61, 73, 139, 148, 153, 178, 178, 194, 253, 255, 274, 278, 304, 316, 323, 324, 381, 436, 442, 442], "ζ = 1/4*": [21, 28, 49, 60, 67, 75, 135, 146, 164, 173, 180, 198, 251, 258, 274, 277, 305, 318, 323, 323, 376, 435, 441, 441], "ζ = 3/8*": [29, 37, 50, 59, 62, 95, 130, 143, 157, 181, 187, 199, 248, 261, 274, 277, 305, 320, 322, 323, 371, 433, 440, 441], "ζ = 1/2": [33, 40, 49, 58, 59, 104, 127, 142, 151, 185, 191, 198, 247, 263, 274, 276, 305, 321, 322, 322, 368, 433, 440, 440]}, "(ζ, ζ, 0)": {"ζ = 0": [0, 0, 0, 59, 59, 76, 140, 148, 148, 181, 181, 189, 255, 255, 274, 278, 304, 315, 324, 324, 383, 437, 442, 442], "ζ = 1/8*": [15, 29, 40, 59, 63, 71, 139, 151, 153, 175, 178, 196, 254, 254, 274, 278, 304, 317, 323, 324, 379, 436, 441, 442], "ζ = 1/4*": [26, 42, 56, 56, 72, 79, 140, 146, 156, 175, 178, 203, 255, 255, 275, 279, 305, 320, 322, 323, 365, 433, 439, 441], "ζ = 3/8*": [33, 38, 50, 66, 80, 83, 136, 144, 155, 175, 178, 211, 258, 258, 275, 282, 306, 321, 321, 324, 344, 432, 438, 439], "ζ = 1/2": [35, 35, 48, 73, 79, 79, 134, 146, 151, 176, 176, 214, 260, 260, 274, 284, 307, 321, 321, 324, 334, 431, 438, 438]}, "(0, 0, ζ)": {"ζ = 0": [0, 0, 0, 59, 59, 76, 140, 148, 148, 181, 181, 189, 255, 255, 274, 278, 304, 315, 324, 324, 383, 437, 442, 442], "ζ = 1/8*": [7, 7, 29, 58, 58, 74, 138, 148, 148, 182, 182, 190, 254, 254, 273, 278, 304, 315, 324, 324, 383, 437, 442, 442], "ζ = 1/4*": [14, 14, 55, 55, 56, 71, 133, 148, 148, 182, 182, 192, 253, 253, 272, 277, 304, 315, 324, 324, 382, 438, 442, 442], "ζ = 3/8*": [18, 18, 53, 53, 67, 79, 124, 148, 148, 183, 183, 193, 251, 251, 270, 276, 304, 315, 325, 325, 381, 439, 442, 442], "ζ = 1/2": [20, 20, 52, 52, 66, 90, 118, 148, 148, 183, 183, 194, 251, 251, 270, 276, 304, 315, 325, 325, 381, 440, 442, 442]}}, "density_of_states": {"bin_width_cm-1": 25, "percent_of_modes": [1, 10, 9, 5, 2, 7, 5, 9, 3, 2, 11, 4, 17, 1, 3, 1, 0, 12]}, "mean_frequency_cm-1": 222, "mean_frequency_by_element_cm-1": {"Ag": 79, "Ni": 164, "V": 293, "S": 270}, "debye_temperature_of_the_mean_frequency_K": 427, "widest_gap_cm-1": 48, "branch_groups": [{"branches": 9, "range_cm-1": [0, 164], "kinetic_energy_percent": {"Ni": 37, "Ag": 32, "S": 24}}, {"branches": 3, "range_cm-1": [172, 216], "kinetic_energy_percent": {"S": 37, "Ni": 33, "V": 28}}, {"branches": 2, "range_cm-1": [245, 263], "kinetic_energy_percent": {"S": 67, "Ni": 27}}, {"branches": 2, "range_cm-1": [270, 284], "kinetic_energy_percent": {"S": 86, "Ni": 11}}, {"branches": 1, "range_cm-1": [304, 309], "kinetic_energy_percent": {"S": 73, "Ni": 27}}, {"branches": 4, "range_cm-1": [315, 383], "kinetic_energy_percent": {"S": 84, "Ni": 15}}, {"branches": 3, "range_cm-1": [431, 442], "kinetic_energy_percent": {"S": 51, "V": 47}}], "zero_point_energy_meV_per_atom": 41.4, "vibrational_free_energy_meV_per_atom": {"50 K": 40, "100 K": 36, "200 K": 19, "298 K": -8, "600 K": -133, "1000 K": -356}, "vibrational_entropy_J_per_K_mol_atoms": {"50 K": 4.7, "100 K": 11.1, "200 K": 22.4, "298 K": 30.7, "600 K": 47.1, "1000 K": 59.6}, "isochoric_heat_capacity_J_per_K_mol_atoms": {"50 K": 6.4, "100 K": 12.5, "200 K": 19.6, "298 K": 22.2, "600 K": 24.2, "1000 K": 24.7}, "isochoric_specific_heat_at_298_K_J_per_g_K": 0.438, "mean_on_site_force_constant_N_per_m": {"Ag": 59, "Ni": 126, "V": 319, "S": 160}, "rms_displacement_along_one_axis_at_298_K_Å": {"Ag": 0.176, "Ni": 0.142, "V": 0.098, "S": 0.125}, "rms_displacement_along_one_axis_at_0_K_Å": {"Ag": 0.054, "Ni": 0.053, "V": 0.042, "S": 0.054}, "rms_displacement_by_axis_at_298_K_Å": {"Ag": {"c": 0.103, "perpendicular to c": 0.202}, "Ni": {"c": 0.18, "perpendicular to c": 0.119}, "V": {"c": 0.099, "perpendicular to c": 0.097}, "S": {"c": 0.128, "perpendicular to c": 0.123}}}, "ground_state": {"method": "r²SCAN", "program": "dft", "energy_above_hull_meV_per_atom": 27, "magnetic_order": "antiferromagnetic"}, "notes_on_the_results": {"notes": ["Those differ slightly, which adds to the error of any difference between the runs, and can by itself fail a check.", "The zone's boundary is listed only where a wave doubles the cell. The softest mode there has 44% of its kinetic energy on Ag, 26% on S, 16% on Ni and 13% on V, and moves the atoms mostly perpendicular to c. Ag moves furthest.", "The forces are those of its calculated antiferromagnetic order at 0 K."]}, "run_times": {"this_property": ["r²SCAN single point, 43 runs (spin-polarised): from 50 s (16 atoms, 576 k-points) to 13 min (32 atoms, 192 k-points) on 16 vCPUs, summing to 3.7 h.", "r²SCAN single point, 7 runs (32 atoms, 288 k-points, spin-polarised): 37 to 66 min each on 16 vCPUs, summing to 5.0 h.", "phonopy, phonon spectrum and thermal properties from given force constants (8 atoms): 2 s on 4 vCPUs (AMD EPYC).", "phonopy, phonon density of states from given force constants (8 atoms): 1 s on 4 vCPUs (AMD EPYC).", "phonopy, phonon dispersion from given force constants (8 atoms): 2 s on 4 vCPUs (AMD EPYC).", "Together these used 139 vCPU-hours."]}}